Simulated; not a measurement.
{"formula": "Rh5PtZn6", "space_group": "Cmmm", "property": "electric field gradients and quadrupole couplings", "method": {"name": "r²SCAN", "program": "dft", "known_error": "In our tests on 74 crystals, 83 quadrupole couplings of various elements lay typically 10% from the measured ones, and within 25% four times in five, though small ones can be far off."}, "notes": ["Spin–orbit coupling is left out, which can move the gradients at and beside Pt. In our tests it moved some heavy elements' by next to nothing, and Bi's in Bi₂Se₃ by over half."], "caution": "Some of these results are doubtful; see the notes after them.", "structure": {"cell": {"a": 4.232, "b": 12.696, "c": 5.991}, "sites": [["Rh", "2a", 0, 0, 0], ["Rh", "4i", 0, 0.3333, 0], ["Rh", "4j", 0, 0.334, 0.5], ["Pt", "2d", 0, 0, 0.5], ["Zn", "4l", 0, 0.5, 0.2454], ["Zn", "8n", 0, 0.1682, 0.2483]], "relaxed_in": "r²SCAN", "starting_structure": "a calculated one from the Alexandria database"}, "values": {"sites": null}, "ground_state": {"method": "r²SCAN", "program": "dft", "energy_above_hull_meV_per_atom": 2, "magnetic_order": "none"}, "notes_on_the_results": {"notes": ["The gradients are for atoms at rest. Vzz is the tensor's principal value of largest size, in 10²¹ V/m², and η its asymmetry. A site's number counts its element's sites in the structure's order. None is given as a value, since a gradient at Pt didn't settle.", "The gradient at Pt didn't settle, since its Vzz of about −1.14 changes by 0.41 on a coarser mesh of k-points.", "Vzz at other sites: Rh1 +2.19, Rh2 −0.34, Rh3 −0.89, Zn1 −0.11 (with η = 0.86, so of unsure sign), Zn2 +0.07. Vzz at Rh2 and Zn2 is unsure, since it changes much with the k-points.", "At another element's site that isn't called unsure, a coarser mesh of k-points may change the gradient by up to a quarter, or by 0.04 × 10²¹ V/m² where it is small."]}, "run_times": {"this_property": ["r²SCAN single point with electric field gradients (12 atoms, 1,152 k-points, 800 eV cutoff): 43 s on 16 vCPUs (AMD EPYC).", "r²SCAN single point with electric field gradients (12 atoms, 540 k-points, 800 eV cutoff): 89 s on 4 vCPUs (AMD EPYC).", "Together these used 17 vCPU-minutes."]}}